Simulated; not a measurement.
{"formula": "Cu7GaSi2", "space_group": "I4/mmm", "property": "orbital make-up of the electronic states", "method": {"name": "r²SCAN, with Löwdin's projections of the states", "program": "our DFT code", "known_error": "In our tests on 61 crystals, our DFT code and VASP agreed within 0.05 eV on a centre and 1 point on a share nine times in ten, but another choice of orbitals often changes a share by 10 to 60% of itself, and typically moves a centre by 0.1 eV, or by 0.3 for an early metal's d and 0.7 for a metal's p."}, "notes": ["Our DFT code projects the states on free atoms' orbitals, made orthogonal by Löwdin's method, and our own script averages over energy, so counts and shares are approximate.", "A shell's centre is the mean energy of the middle 80% of its filled states, over all its element's atoms, and its marks are the means around their 10% and 90% points. Its count includes its share of the bonds, so a formally empty shell has one too.", "Energies are from the Fermi level, and states are counted down to −12 eV, or −17 for Ga 4s, Ga 4p and Si 3p. A shell may have gaps between its marks, so its centre is a mean and needn't be a level. Weight in a distant band can pull a mark far out, and the centre too.", "Densities of states are of both spins, and are converged to about 5%, except beside narrow peaks and in dips. Those at the Fermi level are averaged over about 0.1 eV, so beside a steep edge they take in its tail.", "The rest of the states lies in shells that aren't named, such as most elements' outer s, or in no orbital, as between the atoms. Most metals' empty p shells aren't projected on, so their neighbours' counts and shares take in part of that weight."], "structure": {"cell": {"a": 3.975, "c": 16.596}, "sites": [["Cu", "2a", 0, 0, 0], ["Cu", "4d", 0, 0.5, 0.25], ["Cu", "8g", 0, 0.5, 0.0941], ["Ga", "2b", 0, 0, 0.5], ["Si", "4e", 0, 0, 0.1694]], "relaxed_in": "r²SCAN", "starting_structure": "a calculated one from the Alexandria database"}, "values": {"filled_shells": {"Cu 3d": {"electrons_per_atom": 9.7, "centre_eV": -3.59, "lower_mark_eV": -4.9, "upper_mark_eV": -2.4}, "Ga 4s": {"electrons_per_atom": 1.4, "centre_eV": -7.13, "lower_mark_eV": -9.4, "upper_mark_eV": -1.5}, "Ga 4p": {"electrons_per_atom": 2.8, "centre_eV": -3.82, "lower_mark_eV": -7.3, "upper_mark_eV": -0.6}, "Si 3p": {"electrons_per_atom": 3.5, "centre_eV": -3.98, "lower_mark_eV": -6.6, "upper_mark_eV": -0.7}}, "states_at_the_fermi_level_per_eV_per_atom": 0.27, "mean_states_per_eV_per_atom_in_ranges_from_the_fermi_level": {"−1.5 to 0 eV": 0.37, "−0.3 to 0 eV": 0.27, "0 to 0.3 eV": 0.3, "0 to 1.5 eV": 0.26}, "shares_at_the_fermi_level_percent": {"Si 3p": 31, "Cu 3d": 27, "Ga 4p": 19, "Ga 4s": 3, "the rest": 20}, "states_at_the_fermi_level_per_eV_per_atom_of_its_element": {"Cu 3d": 0.1, "Ga 4s": 0.081, "Ga 4p": 0.51, "Si 3p": 0.42}}, "ground_state": {"method": "r²SCAN", "program": "our DFT code", "energy_above_hull_meV_per_atom": 75, "magnetic_order": "none"}, "notes_on_the_results": {"notes": ["Within 1.5 eV of the Fermi level the density of states, per eV and atom and averaged over about 0.1 eV, is highest (0.50) at the lower end of that range. Within 1.5 eV of the Fermi level it is lowest (0.19) at the upper end of that range."]}, "run_times": {"this_property": ["Our DFT code, r²SCAN single point with density of states (10 atoms, 9×9×9 k-mesh, 17×17×17 k-mesh for the density of states): 33 s on 16 vCPUs (AMD EPYC)."]}}